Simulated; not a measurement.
{"formula": "NaLiPbF6", "space_group": "P-31c", "property": "band gap", "method": {"name": "HSE06, without phonons or spin–orbit coupling, but for the values that name the coupling", "program": "dft"}, "notes": ["HSE06's band edges were sought on its k-mesh, at points where the ground state's bands lie at or near their edges, and where its own levels pointed to a narrower gap. So a place that symmetry doesn't fix is usually taken from those bands, and is only rough.", "The change that spin–orbit coupling makes to the gap is from HSE06 made self-consistent with it.", "Coordinates of k are in the reciprocal axes of the conventional cell."], "values": {"band_gap_eV": 5.6, "gap_type": "indirect", "valence_top_at": "near k = (0.29, 0.29, 0.5)", "conduction_bottom_at": "Γ", "least_direct_gap_eV": 5.63, "least_direct_gap_at": "Γ", "band_gap_with_spin_orbit_eV": 5.6, "least_direct_gap_with_spin_orbit_eV": 5.63}, "structure": {"cell": {"a": 5.356, "c": 9.72}, "sites": [["Na", "2b", 0, 0, 0], ["Li", "2c", "1/3", "2/3", 0.25], ["Pb", "2d", "2/3", "1/3", 0.25], ["F", "12i", 0.0068, 0.3579, 0.1363]], "relaxed_in": "r²SCAN", "starting_structure": "a calculated one from the Alexandria database"}, "ground_state": {"method": "r²SCAN", "program": "dft", "energy_above_hull_meV_per_atom": 22, "band_gap_eV": 4.23, "band_gap_with_spin_orbit_eV": 4.25, "magnetic_order": "none"}, "notes_on_the_results": {"on_the_method": {"known_error": "In our tests on ten ionic halides to which it gave 4 to 6 eV, HSE06 was 1.1 to 2.6 eV narrower than the measured band gap."}}, "run_times": {"this_property": ["HSE06 single point with band energies, 2 runs (18 atoms, bands at 1 k-point): 12 s (18 k-points) and 20 s (32 k-points) on 16 vCPUs (Intel Xeon).", "HSE06+SOC single point with band energies (18 atoms, 18 k-points, bands at 1 k-point): 1.8 min on 16 vCPUs (Intel Xeon).", "Together these used 38 vCPU-minutes."]}}